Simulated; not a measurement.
{"formula": "SbOCl", "space_group": "P2_1/c", "property": "electric field gradients and quadrupole couplings", "method": {"name": "r²SCAN", "program": "dft", "known_error": "In our tests on 74 crystals, 83 quadrupole couplings of various elements lay typically 10% from the measured ones, and within 25% four times in five, though small ones can be far off."}, "notes": ["The gradients are for atoms at rest. Vzz is the tensor's principal value of largest size. A coupling is the size of eQVzz/h, for the isotope's tabulated quadrupole moment Q (Stone, IAEA, INDC(NDS)-0833, 2021). A site's number counts its element's sites in the structure's order.", "Spin–orbit coupling is left out, which can move the gradients at and beside Sb. In our tests it moved some heavy elements' by next to nothing, and Bi's in Bi₂Se₃ by over half.", "The remaining notes are on the crystal's structure and ground state.", "The gap in r²SCAN is typically 20 to 30% too narrow, by our tests.", "With spin–orbit coupling a gap in r²SCAN is usually too narrow, so it needn't be nearer the real one than the gap without."], "caution": "Some of these results are doubtful; see the notes after them.", "values": {"sites": {"Sb1": {"Vzz_1e21_V_per_m2": -33.9, "asymmetry": 0.21, "isotope": "121Sb", "quadrupole_coupling_size_MHz": 445, "highest_NQR_line_MHz": 132}, "Sb2": {"Vzz_1e21_V_per_m2": -37.7, "asymmetry": 0.39, "isotope": "121Sb", "quadrupole_coupling_size_MHz": 495, "highest_NQR_line_MHz": 144}, "Sb3": {"Vzz_1e21_V_per_m2": -34.7, "asymmetry": 0.07, "isotope": "121Sb", "quadrupole_coupling_size_MHz": 456, "highest_NQR_line_MHz": 137}, "O1": {"Vzz_1e21_V_per_m2": -8.91, "asymmetry": 0.46, "isotope": "17O", "quadrupole_coupling_size_MHz": 5.51, "highest_NQR_line_MHz": 1.59}, "O2": {"Vzz_1e21_V_per_m2": 9.81, "asymmetry": 0.81, "isotope": "17O", "quadrupole_coupling_size_MHz": 6.07, "highest_NQR_line_MHz": 1.66}, "O3": {"Vzz_1e21_V_per_m2": -8.74, "asymmetry": 0.45, "isotope": "17O", "quadrupole_coupling_size_MHz": 5.41, "highest_NQR_line_MHz": 1.56}, "Cl1": {"Vzz_1e21_V_per_m2": 18.3, "asymmetry": 0.14, "Vzz_axis": "towards a neighbouring Sb", "isotope": "35Cl", "quadrupole_coupling_size_MHz": 36.2, "highest_NQR_line_MHz": 18.2}, "Cl2": {"Vzz_1e21_V_per_m2": 18.0, "asymmetry": 0.11, "Vzz_axis": "towards a neighbouring Sb", "isotope": "35Cl", "quadrupole_coupling_size_MHz": 35.6, "highest_NQR_line_MHz": 17.9}, "Cl3": {"Vzz_1e21_V_per_m2": 5.82, "asymmetry": 0.27, "Vzz_axis": "at 12° to its shortest bond (to Sb)", "isotope": "35Cl", "quadrupole_coupling_size_MHz": 11.5, "highest_NQR_line_MHz": 5.81}}}, "structure": {"cell": {"a": 8.012, "b": 11.021, "c": 9.644, "beta": 103.63}, "sites": [["Sb", "4e", 0.0287, 0.1677, 0.2344], ["Sb", "4e", 0.2169, 0.5259, 0.0765], ["Sb", "4e", 0.4085, 0.7427, 0.4081], ["O", "4e", 0.0301, 0.067, 0.4077], ["O", "4e", 0.2159, 0.6607, 0.9441], ["O", "4e", 0.2229, 0.6593, 0.2588], ["Cl", "4e", 0.097, 0.1465, 0.867], ["Cl", "4e", 0.3806, 0.598, 0.5883], ["Cl", "4e", 0.395, 0.1089, 0.3496]], "relaxed_in": "r²SCAN", "starting_structure": "a calculated one from the Materials Project"}, "ground_state": {"method": "r²SCAN", "program": "dft", "energy_above_hull_meV_per_atom": 0, "magnetic_order": "none"}, "notes_on_the_results": {"notes": ["By Löwdin's projections, Cl1's p orbital along the axis of Vzz holds 1.58 electrons, and the two across it 1.93 each on average; Cl2's p orbital along the axis of Vzz holds 1.58 electrons, and the two across it 1.93 each on average; Cl3's p orbital along the axis of Vzz holds 1.78 electrons, and the two across it 1.89 each on average. These counts move charge from anions to cations, so they compare only between sites with like neighbours, and to about 0.03 electron. In our tests such counts followed large changes of a gradient, but not always those of about 10%.", "Where the asymmetry is near 1, Vzz's sign and axis say little.", "The remaining notes are on the crystal's structure and ground state.", "The ground state's band edges weren't searched for again with spin–orbit coupling, so its gap with that may be too wide."]}, "run_times": {"this_property": ["r²SCAN single point with electric field gradients (36 atoms, 48 k-points): 22 s on 16 vCPUs (AMD EPYC).", "r²SCAN single point (36 atoms, 48 k-points): 38 s on 16 vCPUs (AMD EPYC).", "Together these used 16 vCPU-minutes."]}}